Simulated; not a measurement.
{"formula": "BaMo(PO4)2", "space_group": "P-1", "property": "barrier to an ion's migration", "of": {"ion": "Ba", "charge": 2, "mechanism": "vacancy", "path": "the easiest"}, "method": {"name": "r²SCAN+U (U = 2.7 eV on Mo) in a supercell, on paths from nudged elastic bands in the learned potential PET-OMat", "program": "The DFT code, with UPET 0.3.1 and ASE 3.30 for the paths", "known_error": ""}, "notes": ["The barrier is the least energy, above the lowest form of one isolated vacancy, at which the hops that were found join into an endless path. The energy to make the vacancy, its binding to other defects, and zero-point motion are left out.", "The supercell has 48 atoms and repeats every 9.4 Å, with the crystal's lattice held. The vacancy is made by removing Ba²⁺, against a uniform background charge, so no polaron goes with it.", "The potential's own figures come from structures that the learned potential PET-OMat relaxed and DFT didn't. The potential was trained on PBE, and has no notion of charge.", "The search follows a limited number of forms and hops, and can miss a lower path.", "Fixed settings of the search for hops, unless a run says otherwise: BFGS relaxes the defect's forms to 0.015 eV/Å or for 150 steps, whichever comes first. Each hop is first relaxed halfway along, in up to 5 of the roomiest ways past the atoms in between. Only hops that may bear on a barrier, and a few more, get a band, by one of those ways. Another way gets one only if its middle lies below that band's top, so a lower way can be missed. A band starts with 5 to 9 images between its ends, and has springs of 1 eV/Å² and the improved tangent. FIRE moves it to 0.3 eV/Å or for 25 steps, and then, with its top image climbing and looser limits for the others, to 0.04 eV/Å or for 80 steps. A band that passes a resting place is split there. A top image that hasn't settled is then moved on its own, by BFGS. A hop is given up if its ends relax to other places, if over 0.12 eV/Å is left on its top image, or if an atom jumps over 2.2 Å between images. In a larger cell BFGS relaxes each form and saddle to 0.01 eV/Å or for 110 steps, with a saddle kept from moving along its unstable mode, or along its band if none is found. It counts as lost there if its fastest atom's distance to one of its 4 nearest neighbours changes by over 0.3 Å. Any band still running 120 minutes into the search is stopped, and so is any relaxation at 180 minutes.", "Fixed settings of the denser bands in PET-OMat: up to 12 hops that still have no saddle, and may decide the easiest path or the barrier that was asked for, get such bands from two starts, and keep the lower. Those have 7 to 35 images between their ends, whatever number the run has set, and springs of 5 eV/Å². FIRE moves them whole for up to 250 steps, and only then do their top images climb, by BFGS. They are given up 220 minutes into the search, and in this potential the search's other two limits on time are 180 minutes longer than usual.", "Fixed settings of DFT's correction of a hop: it takes up to 10 quasi-Newton steps, which start from the potential's force constants and move no atom over 0.2 Å. They end once the next is predicted to change the energy by under 0.02 eV, or 0.06 after the last that is allowed, and that change is added. A saddle whose first forces reach 0.15 eV/Å (rms) is also tested by a step off it, if any step is left.", "The remaining notes are on the crystal's structure and ground state.", "The gap in r²SCAN+U may be too narrow, but a U on Mo or W can also open a gap in a crystal that is really a metal.", "r²SCAN+U can choose the wrong magnetic order, or give one to a crystal that really has none.", "With a U, an order of the d orbitals can distort a crystal far more than it really does."], "caution": "Some of these results are doubtful; see the notes after them.", "values": {"barrier_eV": 1.72, "path_crosses_the_crystal": "along a", "hops_calculated_in_DFT": [{"between": "two Ba sites", "length_Å": 4.88, "direction": "along a", "saddle_above_the_lowest_form_eV": 1.72}, {"between": "two Ba sites", "length_Å": 4.9, "direction": "along b", "saddle_above_the_lowest_form_eV": 1.85}], "neighbours_of_the_moving_ion": {"at_the_limiting_saddle": "5 O at 2.49 to 2.83 Å and 2 P at 3.10 to 3.16 Å", "nearest_other_atom_there": "O at 3.14 Å", "nearest_O_there_had_they_not_moved": "1.70 to 3.22 Å", "nearest_O_when_it_is_on_its_lattice_site": "10 at 2.79 to 3.17 Å"}, "by_the_learned_potential_alone": {"barrier_without_size_correction_eV": 1.51, "energies_along_the_limiting_hop_without_size_correction_eV": [0.0, 0.22, 0.65, 1.18, 1.44, 1.51, 1.43, 1.15, 0.64, 0.22, 0.0], "limiting_hop_bows_by_Å": 0.0}}, "structure": {"cell": {"a": 4.881, "b": 4.901, "c": 7.862, "alpha": 85.58, "beta": 86.2, "gamma": 65.49}, "sites": [["Ba", "1a", 0, 0, 0], ["Mo", "1b", 0, 0, 0.5], ["P", "2i", 0.3691, 0.3729, 0.2896], ["O", "2i", 0.2295, 0.2437, 0.4383], ["O", "2i", 0.2504, 0.714, 0.3097], ["O", "2i", 0.2833, 0.7744, 0.6886], ["O", "2i", 0.3079, 0.3168, 0.1127]], "relaxed_in": "r²SCAN+U (U = 2.7 eV on Mo)", "starting_structure": "a measured one from the Crystallography Open Database"}, "ground_state": {"method": "r²SCAN+U", "program": "dft", "energy_above_hull_meV_per_atom": 0, "magnetic_order": "antiferromagnetic"}, "notes_on_the_results": {"notes": ["The barrier isn't corrected for the strain between the defect and its periodic copies, which is often worth 0.1 eV. The potential's correction, from a cell of 288 atoms (16.5 Å), wasn't applied, since not every form and saddle could be followed into that cell. By a sum over point charges, the charge's interaction with its copies makes the barrier too high by about 2.7 eV divided by the static permittivity, which wasn't calculated.", "The supercell's net moment is 0.0 μB with the vacancy at rest, and 0.0 at the saddle. Each was started from one pattern of spins, and other states of the spins or orbitals, which weren't searched, could shift the barrier.", "On the potential's vacancy and saddle, r²SCAN+U found forces of 1.55 eV/Å (rms). Relaxing them in r²SCAN+U moved atoms by up to 0.17 Å. That took 2 steps for the vacancy and 3 steps for the saddle.", "Of 3 candidate hops, the potential has a finished band for 2. Those with no finished band include one of 5.29 Å along [1 −1 0], whose roughly relaxed middle lies at 3.66 eV.", "By the potential alone, on structures that it relaxed and with its size corrections, joining hops into one network in the ab plane takes 0.14 eV more than its own easiest path. The network's highest saddle has no such correction, and can be 0.2 eV off, or more if it was lost in the larger cell by sliding towards a lower way.", "No barrier is given for all three directions, since Ba's sites don't join up in all three directions by hops of up to 6.9 Å, the longest that the search follows in so small a supercell.", "To the potential this lattice is squeezed, with a mean pressure of 2.9 GPa, which can shift its own values. PET-OMat learned the oxides and fluorides of Mo with a Hubbard U. PET-OMat takes no spins as input, and learned mostly from parallel ones.", "In the supercell the potential has 1.51 eV for the saddle that limits its own easiest path, and on the same structures, with no atom moved, a second potential, MACE-MPA-0, has 1.48 eV.", "The remaining notes are on the crystal's structure and ground state.", "The crystal's relaxation began in space group C2/m with 12 atoms in the primitive cell, and didn't keep that symmetry."]}, "run_times": {"this_property": ["The learned potential PET-OMat, relaxations and nudged elastic bands for a vacancy's hops, then single points of the smaller cell in MACE-MPA-0 (47 atoms, at least 2 paths, minima and saddles relaxed again with 287 atoms): 4.5 min on 16 vCPUs (AMD EPYC).", "The learned potential PET-OMat, finite-difference Hessian to precondition DFT's steps, 3 runs (47 atoms): 26 to 27 s each on 4 vCPUs (AMD EPYC), summing to 79 s.", "r²SCAN+U single point, 2 runs (47 atoms, 1 k-point, spin-polarised, charged cell): 47 to 48 s each on 4 vCPUs (AMD EPYC).", "r²SCAN+U single point, 11 runs (47 atoms, 1 k-point, spin-polarised, charged cell): 32 to 46 s each on 4 vCPUs (AMD EPYC), summing to 7.2 min.", "Together these used 1.9 vCPU-hours."]}}